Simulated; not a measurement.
{"title": "On bare hexagonal La₂O₃(0001), one La atom takes 3 tfac", "sort": "removal by an acid", "process": "A model of a step in thermal atomic layer etching. Materials and reagents are varied systematically, so this pair needn't be a known or workable etch.", "surface": "bare hexagonal La₂O₃(0001). The reacting atom is one of the top La atoms, chosen for its low coordination. It starts with 6 O as neighbours.", "notation": "Each energy is that of its equation's right side less the left, so it's negative where energy is released. What isn't in square brackets is a gas. tfac is trifluoroacetylacetonate.", "series": [{"series": "On oxides, a metal atom takes 3 tfac", "what_changes": "the surface", "here": "bare hexagonal La₂O₃(0001)"}, {"series": "On bare hexagonal La₂O₃(0001), one La atom takes 3 of an anionic ligand", "what_changes": "the ligand", "here": "tfac"}, {"series": "On bare hexagonal La₂O₃(0001), one La atom takes one tfac after another", "what_changes": "their number", "here": 3}, {"series": "On oxides, a metal atom takes as many tfac as its valence", "what_changes": "the surface", "here": "bare hexagonal La₂O₃(0001)"}], "method": {"slab": "The slab was cut from the bulk crystal, with 2 layers of five planes, of which the lowest is held. Its back is bare and relaxed. For this record DFT relaxed all but the 45 held atoms of the slab's 90 (La₃₆O₅₄), in a periodic cell of 11.79 by 11.79 Å at 120° (1.20 nm²) that is 30 Å high.", "dft": "Plane-wave PAW DFT in our DFT code, with a cutoff of 570 eV (around which the plane waves fade out), a 2×2 mesh of k-points shifted from Γ by 0.5 and 0.5 of a step, Gaussian smearing of 0.02 eV and a dipole correction. Each gas is one molecule in a box, at the same cutoff. Structures were converged on r²SCAN+rVV10's own forces, to 0.03 eV/Å unless a doubt says otherwise, by our optimiser, in which a learned potential only chooses the next point. Each energy is then a single point with a search for lower electronic states, magnetic ones included. The values in HSE06-D3(BJ), rev-vdW-DF2, RPBE and ωB97M-V are such single points on r²SCAN+rVV10's structures, and not those methods' own minima or saddles. RPBE has no dispersion term, so can put a state that dispersion binds, as it does a large adsorbed molecule, far too high.", "search": "Each changed surface was searched with the potential PET-MAD-S 1.6, learned from r²SCAN without spin, with D3(BJ) added, in 480 to 576 relaxations from random starts, short hot dynamics, ligands placed anew, hops of anions and hops of protons. Only forms in which every ligand is whole and bonded to the reacting atom, and no other metal atom has moved by over 1.6 Å, were counted. Those counts include a deeper search, from new starts and with more moves of anions, for the surface with 2 tfac on its La atom and 2 H on its O atoms, the surface with 3 tfac on its La atom and 3 H on its O atoms and the surface without its La atom and with 3 H in its place. The vacancy was also searched without the limit on moves, which gained 0.1 eV at most. More starts were then made from these states' forms and their relatives' (with other ligands, or more or fewer, on this slab or a like one), and most were first relaxed and ranked with a second learned potential. Such a start led DFT to the given form of [the surface with 3 tfac on its La atom and 3 H on its O atoms]. This record's counts and times leave out that ranking, and the starts that weren't kept. Molecules' shapes and spins were searched with the learned potential OrbMol-v2. DFT relaxed the lowest one or few of each, and its own lowest is given. A lower form may exist.", "crystal": "The bulk crystal is La₂O₃ in the space group P-3m1, relaxed in r²SCAN+rVV10, with a 6×6×3 mesh of k-points."}, "known_errors": ["This sort missed our check against whether acetylacetone etches oxide powders continuously, a little or not at all, which tests only an order. Over 9 cases, the energy of an atom's whole removal from one flat face in r²SCAN+rVV10 put 7 of 20 like pairs (35%) in the measured order, where the mark was 75% and chance gives 50%. So these energies alone don't tell which oxides an acid etches. No other acid was tested. Split afterwards, 4 of 6 pairs of one valence were right, but only 3 of the other 14. The likely reason is that these energies lack the entropy of the gas that is used up, and so favour a metal that takes more ligands.", "A search with twice the effort and another seed led DFT to a form of one of the changed surfaces over 0.1 eV lower in 11 of 46 repeated cases (by up to 1.33 eV). Those repeats were made without any deeper search. On halides, slabs with 1.5 to 2.1 times the atoms changed 12 cases' energies by 0.076 eV on average (2.1% of their mean size), and by at most 0.22. VASP, on the same structures and where it found the same total moments, changed 26 cases' energies by 0.035 eV on average (1.3% of their mean size), and by at most 0.18. A finer k-mesh changed 24 cases' energies by 0.007 eV on average (0.2% of their mean size), and by at most 0.08.", "With two or more ligands on the atom, one search alone can miss a far lower form. ", "Molecules and crystals passed our check of the changes between like cases, against measured or tabulated enthalpies, which include the vibrations that these energies lack. r²SCAN+rVV10's mean errors, with their shares of the enthalpies' mean size, were 0.17 eV (5%) for 19 sublimations of halides, 0.10 eV (9%) for 13 gaseous dimers and adducts, 0.31 eV (33%) for 9 gas reactions that each exchange two to four F for Cl (half of it from InF₃ alone) and 0.33 eV (35%) for 4 reactions that form gaseous acetylacetonates. In the first two groups its values mostly lie above the enthalpies. On r²SCAN+rVV10's structures the four shares were 4, 8, 50 and 52% in HSE06-D3(BJ); 11, 10, 39 and 46% in rev-vdW-DF2; 43, 42, 41 and 53% in RPBE; 4, 5, 35 and 24% in ωB97M-V.", "Energies are electronic ones, extrapolated to no smearing, with no zero-point, thermal or entropy terms and no spin–orbit coupling. They hold for this slab and coverage, and the slab's size wasn't varied for this case.", "These are differences between minima. No barrier was calculated, nor any decomposition of the ligands, and each gas is the one written molecule, though some would condense or form larger ones."], "doubts": ["Some of these results are doubtful; see the notes after them."], "values": [{"quantity": "energy to take up the last ligand from its acid", "definition": "[the surface with 2 tfac on its La atom and 2 H on its O atoms] + Htfac → [the surface with 3 tfac on its La atom and 3 H on its O atoms]", "eV": {"r²SCAN+rVV10": -2.58, "HSE06-D3(BJ)": -2.52, "rev-vdW-DF2": -2.09, "RPBE": -0.14, "ωB97M-V": -2.79}, "agreement": "The 4 methods with dispersion agree on the sign, and span 0.70 eV, or 27% of r²SCAN+rVV10's value. RPBE, without dispersion, has the same sign as r²SCAN+rVV10."}, {"quantity": "energy for the atom to leave with its ligands", "definition": "[the surface with 3 tfac on its La atom and 3 H on its O atoms] → [the surface without its La atom and with 3 H in its place] + La(tfac)₃", "eV": {"r²SCAN+rVV10": 5.29, "HSE06-D3(BJ)": 5.4, "rev-vdW-DF2": 4.16, "RPBE": -0.85, "ωB97M-V": 5.5}, "agreement": "The 4 methods with dispersion agree on the sign, and span 1.34 eV, or 25% of r²SCAN+rVV10's value. RPBE, without dispersion, has the opposite sign to r²SCAN+rVV10."}, {"quantity": "energy of the whole removal from this site", "definition": "[the starting surface] + 3 Htfac → [the surface without its La atom and with 3 H in its place] + La(tfac)₃", "eV": {"r²SCAN+rVV10": -2.02, "HSE06-D3(BJ)": -1.96, "rev-vdW-DF2": -1.85, "RPBE": -2.22, "ωB97M-V": -2.27}, "agreement": "The 4 methods with dispersion agree on the sign, and span 0.42 eV, or 21% of r²SCAN+rVV10's value. RPBE, without dispersion, has the same sign as r²SCAN+rVV10."}, {"quantity": "energy of the whole removal from the bulk crystal", "definition": "[one La atom's share of the bulk crystal] + 3 Htfac → La(tfac)₃ + 1.5 H₂O", "eV": {"r²SCAN+rVV10": -0.49, "HSE06-D3(BJ)": -0.38, "rev-vdW-DF2": -0.47, "RPBE": -1.12, "ωB97M-V": -0.7}, "agreement": "The 4 methods with dispersion agree on the sign, and span 0.32 eV, or 65% of r²SCAN+rVV10's value. RPBE, without dispersion, has the same sign as r²SCAN+rVV10."}], "notes": ["With 3 tfac, 1 of the surface's own O has changed site. That state's energy includes this, on which the methods can differ much."], "states": {"about": "All of these are r²SCAN+rVV10's, unless a key names another method. An atom's number is its place in the cell, and a bonded neighbour is any atom within about 1.3 times the sum of the covalent radii. A slab's gap and edges are those of the whole thin slab at its k-points, surface states and underside included, so they aren't the material's own. Those points omit Γ, so they can overstate even the slab's gap, and serve only to compare states. Where a molecule has no bound empty level, its LUMO is a state of its box. The dipole is the whole cell's, and is positive where its positive end is on top. Numbers differ from state to state. Positions are those of the reacting atom, its ligands and their bonded neighbours, or of the atoms around a vacancy, with the vacuum along +z.", "each": [{"state": "the starting surface", "formula": "La₃₆O₅₄", "bonded_neighbours_Å": {"La78": "O87 2.35, O90 2.35, O86 2.35, O69 2.72, O70 2.72, O72 2.72"}, "bonds_that_tie_it_to_the_surface_Å": {"La78": [2.35, 2.35, 2.35, 2.72, 2.72, 2.72]}, "bader_charges_e": {"La78": 2.09}, "gap_eV": {"r²SCAN+rVV10": 4.45, "HSE06-D3(BJ)": 5.39}, "band_edges_from_the_vacuum_eV": {"r²SCAN+rVV10": {"highest_filled": -5.74, "lowest_empty": -1.29}, "HSE06-D3(BJ)": {"highest_filled": -6.37, "lowest_empty": -0.98}}, "dipole_e_Å": 0.01, "positions_Å": "O69 0.00 6.80 14.16; O70 1.96 10.20 14.16; O72 3.92 6.80 14.16; La78 1.96 7.94 15.67; O86 1.96 5.67 16.27; O87 0.00 9.07 16.27; O90 3.92 9.07 16.27"}, {"state": "the surface with 2 tfac on its La atom and 2 H on its O atoms", "formula": "La₃₆C₁₀H₁₀O₅₈F₆", "other_starts_relaxed_by_dft_lie_higher_by_eV": [0.1, 0.1, 0.15], "bonded_neighbours_Å": {"La78": "8 O at 2.33 to 2.74", "H105": "O84 0.96", "H120": "O90 0.96"}, "bonds_that_tie_it_to_the_surface_Å": {"La78": [2.33, 2.35, 2.61, 2.71, 2.71]}, "ligands'_bonds_to_metal_atoms_Å": ["tfac: O91–La77 2.74, O91–La78 2.74, O100–La74 2.74, O100–La77 2.64", "tfac: O106–La78 2.59, O115–La74 2.74, O115–La78 2.62"], "rise_from_its_starting_place_Å": 0.06, "bader_charges_e": {"La78": 2.17, "O91": -1.25, "O100": -1.27, "O106": -1.24, "O115": -1.26, "sum over the ligands": -1.74}, "gap_eV": {"r²SCAN+rVV10": 2.39, "HSE06-D3(BJ)": 3.41}, "dipole_e_Å": 0.34}, {"state": "the surface with 3 tfac on its La atom and 3 H on its O atoms", "formula": "La₃₆C₁₅H₁₅O₆₀F₉", "other_starts_relaxed_by_dft_lie_higher_by_eV": [0.43, 0.43, 0.43, 0.43], "bonded_neighbours_Å": {"La78": "8 O at 2.29 to 3.04", "H91": "O85 0.96", "H92": "O83 0.96", "H93": "O89 0.96"}, "bonds_that_tie_it_to_the_surface_Å": {"La78": [2.29, 2.31, 2.31, 3.0, 3.04]}, "ligands'_bonds_to_metal_atoms_Å": ["tfac: O94–La77 2.81, O94–La78 2.65, O103–La74 2.64, O103–La77 2.68", "tfac: O108–La74 2.64, O108–La80 2.74, O117–La74 2.83, O117–La78 2.83", "tfac: O122–La75 2.58, O122–La76 2.92, O131–La76 2.69, O131–La78 2.65"], "rise_from_its_starting_place_Å": 0.25, "bader_charges_e": {"La78": 2.15, "O94": -1.26, "O103": -1.26, "O108": -1.26, "O117": -1.25, "O122": -1.26, "O131": -1.28, "sum over the ligands": -2.62}, "gap_eV": {"r²SCAN+rVV10": 1.93, "HSE06-D3(BJ)": 2.94}, "band_edges_from_the_vacuum_eV": {"r²SCAN+rVV10": {"highest_filled": -4.68, "lowest_empty": -2.74}, "HSE06-D3(BJ)": {"highest_filled": -5.28, "lowest_empty": -2.34}}, "dipole_e_Å": 0.55, "positions_Å": "O70 2.11 10.40 14.14; O72 4.34 6.59 14.42; La73 -3.89 11.37 15.76; La74 0.04 4.36 15.83; La75 -2.04 7.97 15.74; La76 0.10 11.28 15.61; La77 3.83 4.52 15.55; La78 2.10 7.93 15.92; La80 -3.72 4.54 15.81; La81 5.96 7.63 15.90; O83 -3.66 6.77 17.25; O85 -1.81 12.48 16.76; O86 1.71 5.81 15.10; O87 0.09 8.69 15.13; O89 5.85 5.14 16.76; O90 4.12 9.04 16.13; H91 -1.67 12.72 17.68; H92 -3.66 6.96 18.19; H93 6.01 5.23 17.70; O94 3.55 6.45 17.58; C95 3.69 6.06 18.77; C96 4.58 6.99 19.62; F97 5.69 7.33 18.92; F98 3.94 8.15 19.90; F99 4.98 6.47 20.77; C100 3.11 4.98 19.41; C101 2.15 4.15 18.76; C102 1.20 3.35 19.60; O103 2.06 4.09 17.51; H104 3.27 4.86 20.47; H105 0.48 4.03 20.07; H106 1.72 2.83 20.41; H107 0.66 2.64 18.97; O108 -1.78 4.40 17.74; C109 -1.97 5.06 18.80; C110 -3.20 4.66 19.63; F111 -2.86 3.78 20.60; F112 -3.80 5.70 20.24; F113 -4.14 4.06 18.87; C114 -1.18 6.04 19.38; C115 -0.06 6.67 18.80; C116 0.75 7.53 19.73; O117 0.29 6.55 17.59; H118 -1.47 6.37 20.37; H119 1.16 6.92 20.54; H120 1.58 8.01 19.20; H121 0.12 8.29 20.19; O122 -1.36 9.66 17.56; C123 -1.19 10.28 18.64; C124 -2.46 10.36 19.49; F125 -2.39 11.22 20.52; F126 -2.76 9.15 19.99; F127 -3.52 10.74 18.73; C128 -0.02 10.84 19.15; C129 1.27 10.59 18.58; C130 2.49 11.13 19.25; O131 1.42 9.92 17.52; H132 -0.07 11.39 20.07; H133 2.33 11.44 20.28; H134 3.29 10.40 19.18; H135 2.78 12.01 18.66"}, {"state": "Htfac", "formula": "C₅H₅O₂F₃", "bonded_neighbours_Å": {"H1": "O11 1.02"}, "bader_charges_e": {"H1": 0.65, "O11": -1.19}}, {"state": "the surface without its La atom and with 3 H in its place", "formula": "La₃₅H₃O₅₄", "other_starts_relaxed_by_dft_lie_higher_by_eV": [0.25, 0.39, 0.44], "bonded_neighbours_Å": {"H90": "O85 0.96", "H91": "O86 0.96", "H92": "O89 0.96", "O85": "H90 0.96, La77 2.44, La74 2.44", "O86": "H91 0.96, La76 2.44, La75 2.45", "O89": "H92 0.96, La78 2.44, La80 2.45", "O70": "La61 2.47, La78 2.58, La76 2.59, La63 2.83, La60 2.84", "O72": "La62 2.45, La80 2.49, La77 2.66, La63 2.74, La59 2.90", "O69": "La56 2.45, La75 2.50, La74 2.65, La60 2.75, La59 2.90"}, "gap_eV": {"r²SCAN+rVV10": 4.36, "HSE06-D3(BJ)": 5.16}, "dipole_e_Å": 0.13, "positions_Å": "O69 -0.36 6.74 14.15; O70 1.97 10.51 14.17; O72 4.28 6.75 14.15; O85 1.96 5.69 15.98; O86 -0.29 9.24 16.77; O89 4.24 9.26 16.80; H90 1.97 6.66 15.94; H91 0.30 8.89 17.44; H92 3.72 8.95 17.55"}, {"state": "La(tfac)₃", "formula": "LaC₁₅H₁₂O₆F₉", "bonded_neighbours_Å": {"La1": "O39 2.40, O25 2.40, O11 2.41, O16 2.41, O2 2.41, O30 2.41"}, "bader_charges_e": {"La1": 2.31, "O2": -1.24, "O11": -1.26, "O16": -1.24, "O25": -1.26, "O30": -1.24, "O39": -1.26}, "homo_lumo_gap_eV": {"r²SCAN+rVV10": 3.47, "HSE06-D3(BJ)": 4.32}, "positions_Å": "La1 10.33 11.78 11.69; O2 8.96 13.53 12.62; C3 8.89 14.14 13.72; C4 7.82 15.24 13.74; F5 7.75 15.89 14.91; F6 8.05 16.14 12.78; F7 6.61 14.70 13.51; C8 9.66 13.94 14.86; C9 10.67 12.96 14.93; C10 11.46 12.80 16.20; O11 10.97 12.19 13.97; H12 9.47 14.55 15.73; H13 11.42 11.76 16.52; H14 12.51 13.02 15.99; H15 11.10 13.44 17.00; O16 10.05 12.48 9.40; C17 10.79 12.96 8.50; C18 10.06 13.18 7.16; F19 10.85 13.69 6.21; F20 9.03 14.01 7.33; F21 9.58 12.01 6.71; C22 12.14 13.28 8.59; C23 12.89 13.12 9.77; C24 14.34 13.49 9.78; O25 12.40 12.66 10.85; H26 12.63 13.68 7.71; H27 14.93 12.61 10.05; H28 14.50 14.23 10.57; H29 14.68 13.88 8.83; O30 11.23 9.55 11.77; C31 10.76 8.38 11.69; C32 11.83 7.28 11.78; F33 11.33 6.04 11.68; F34 12.48 7.37 12.95; F35 12.73 7.43 10.80; C36 9.43 8.00 11.53; C37 8.38 8.94 11.44; C38 6.97 8.46 11.25; O39 8.55 10.19 11.51; H40 9.20 6.95 11.47; H41 6.58 8.86 10.32; H42 6.35 8.86 12.05; H43 6.90 7.37 11.24"}, {"state": "H₂O", "formula": "H₂O", "bonded_neighbours_Å": {"H1": "O2 0.96"}, "bader_charges_e": {"H1": 0.57, "O2": -1.14}}]}, "notes_on_the_results": {"doubts": ["In the surface with 2 tfac on its La atom and 2 H on its O atoms the ligands come within 2.9 Å of their periodic images, so its energy is that of a crowded layer.", "In the surface with 3 tfac on its La atom and 3 H on its O atoms the ligands come within 2.5 Å of their periodic images, so its energy is that of a crowded layer."]}, "run_times": ["r²SCAN+rVV10 relaxation in our DFT code, with the learned potential PET-MAD choosing the steps, 18 runs (90 to 135 atoms): 78 to 869 s each on 16 vCPUs (AMD EPYC, AMD EPYC 9755, Intel Xeon).", "r²SCAN+rVV10 single point in our DFT code, with a search for lower electronic states, 18 runs (90 to 135 atoms): 153 to 465 s each on 16 vCPUs (AMD EPYC, AMD EPYC 9755, Intel Xeon, Intel Xeon 6975P-C).", "search for low forms with the learned potential PET-MAD and D3(BJ), 9 runs (92 to 135 atoms): 1,302 to 4,482 s each on 16 vCPUs (AMD EPYC, Intel Xeon).", "search for low forms with the learned potential PET-MAD and D3(BJ) (90 atoms): 1,950 s on 32 vCPUs (AMD EPYC).", "rev-vdW-DF2 single point in our DFT code, with a search for lower electronic states, 5 runs (90 to 135 atoms): 117 to 405 s each on 16 vCPUs (AMD EPYC, AMD EPYC 9755).", "RPBE single point in our DFT code, with a search for lower electronic states, 5 runs (90 to 135 atoms): 108 to 416 s each on 16 vCPUs (AMD EPYC, AMD EPYC 9755, Intel Xeon 6975P-C).", "HSE06-D3(BJ) single point in our DFT code, with a search for lower electronic states, 3 runs (90 to 92 atoms): 26 to 36 s each on one H200.", "ωB97M-V single point in our DFT code, with a search for lower electronic states, 2 runs (90 to 92 atoms): 84 to 90 s each on one H200.", "HSE06-D3(BJ) single point in our DFT code, with a search for lower electronic states, 2 runs (120 to 135 atoms): 32 to 34 s each on one H100.", "ωB97M-V single point in our DFT code, with a search for lower electronic states, 3 runs (92 to 135 atoms): 91 to 115 s each on one H100.", "search for a molecule's low forms with the learned potential OrbMol-v2, 3 runs (3 to 43 atoms): 8 to 318 s each on 8 vCPUs (AMD EPYC).", "r²SCAN+rVV10 relaxation of a molecule in our DFT code, with the learned potential OrbMol-v2 choosing the steps, 3 runs (3 to 43 atoms): 14 to 186 s each on 16 vCPUs (AMD EPYC).", "r²SCAN+rVV10 single point of a molecule in our DFT code, with a search for lower electronic states, 2 runs (15 to 43 atoms): 43 to 180 s each on 16 vCPUs (AMD EPYC, AMD EPYC 9755).", "rev-vdW-DF2 single point of a molecule in our DFT code, with a search for lower electronic states, 2 runs (15 to 43 atoms): 20 to 105 s each on 16 vCPUs (AMD EPYC, AMD EPYC 9755).", "RPBE single point of a molecule in our DFT code, with a search for lower electronic states, 2 runs (15 to 43 atoms): 10 to 66 s each on 16 vCPUs (AMD EPYC, AMD EPYC 9755).", "HSE06-D3(BJ) single point of a molecule in our DFT code, with a search for lower electronic states (15 atoms): 19 s on one H200.", "ωB97M-V single point of a molecule in our DFT code, with a search for lower electronic states (15 atoms): 22 s on one H200.", "a run of our DFT code that needed more memory (92 atoms): 259 s on 16 vCPUs (AMD EPYC).", "HSE06-D3(BJ) single point of a molecule in our DFT code, with a search for lower electronic states (43 atoms): 16 s on one H100.", "ωB97M-V single point of a molecule in our DFT code, with a search for lower electronic states (43 atoms): 64 s on one H100.", "r²SCAN+rVV10 single point of a molecule in our DFT code, with a search for lower electronic states (3 atoms): 32 s on 8 vCPUs (AMD EPYC).", "rev-vdW-DF2 single point of a molecule in our DFT code, with a search for lower electronic states (3 atoms): 18 s on 8 vCPUs (AMD EPYC).", "RPBE single point of a molecule in our DFT code, with a search for lower electronic states (3 atoms): 11 s on 8 vCPUs (AMD EPYC).", "HSE06-D3(BJ) single point of a molecule in our DFT code, with a search for lower electronic states (3 atoms): 20 s on 8 vCPUs (AMD EPYC).", "ωB97M-V single point of a molecule in our DFT code, with a search for lower electronic states (3 atoms): 66 s on 8 vCPUs (AMD EPYC).", "r²SCAN+rVV10 single point of the bulk crystal in our DFT code, with a search for lower electronic states (5 atoms): 5 s on 16 vCPUs (AMD EPYC).", "rev-vdW-DF2 single point of the bulk crystal in our DFT code, with a search for lower electronic states (5 atoms): 4 s on 16 vCPUs (AMD EPYC).", "RPBE single point of the bulk crystal in our DFT code, with a search for lower electronic states (5 atoms): 5 s on 16 vCPUs (AMD EPYC).", "HSE06-D3(BJ) single point of the bulk crystal in our DFT code, with a search for lower electronic states (5 atoms): 13 s on one H200.", "ωB97M-V single point of the bulk crystal in our DFT code, with a search for lower electronic states (5 atoms): 15 s on one H200."]}